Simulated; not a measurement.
{"formula": "La3Mo4O16F", "space_group": "P-1", "property": "point defect", "of": {"defect": "Cl on O's site", "site": ["O", "2i", 0.4505, 0.8272, 0.0001]}, "method": {"name": "HSE06 supercell at one k-point, with the atoms held where r²SCAN left them after a search in PBEsol, and corrected for its size", "program": "VASP 6.6.1, with our DFT code for the band gap and the permittivities, and pydefect 0.10.1 for the correction"}, "notes": ["Charges from +1 to −1 were calculated, in a supercell of 96 atoms whose images lie 9.4 Å apart. There, at one mean-value k-point, away from Γ, VASP relaxed 13 defect structures with PBEsol, and then, with r²SCAN, the best at each charge that the defect held. A relaxation stops, often at its first step in the second functional, once it is predicted to gain under 4 meV more in the first or 8 meV in the second, and that gain is counted. One that runs out of steps may have up to 50 meV left. The size correction (after Kumagai and Oba) uses a static permittivity of 11.8 to 14.1 by axis. Of three sites it is on the one that is lowest at a charge of +1, by 0.29 and 0.36 eV in PBEsol. Its other charges were started only there, and on another site its levels may differ. Of the 16 sites that O has, only three were calculated.", "Each charge's spin was chosen at a k-point that splits degenerate levels, and in PBEsol unless another came close there, so a higher one may be the true one. Only the nearest neighbours are listed, so longer bonds may be left out.", "In such a compound of Mo, HSE06's gap may be too wide as well as too narrow, and the levels' depths err with it.", "The remaining notes are on the crystal's structure and ground state.", "In a wide-gap oxide of Ti, V, Nb, Ta, Mo or W, the gap in r²SCAN is typically 0 to 15% below the measured edge of absorption, by our tests."], "caution": "Some of these results are doubtful; see the notes after them.", "values": {"host_band_gap_eV": 5.09, "stable_charges": null, "transition_levels": [{"charges": "+1/0", "above_valence_band_eV": 3.72, "below_conduction_band_eV": 1.37}, {"charges": "0/-1", "above_valence_band_eV": null, "below_conduction_band_eV": null}]}, "structure": {"cell": {"a": 7.255, "b": 7.461, "c": 14.74, "alpha": 102.36, "beta": 101.33, "gamma": 100.24}, "sites": [["La", "2i", 0.1085, 0.1643, 0.2389], ["La", "2i", 0.2162, 0.7206, 0.3774], ["La", "2i", 0.2797, 0.6555, 0.1052], ["Mo", "2i", 0.1603, 0.4255, 0.8309], ["Mo", "2i", 0.2286, 0.2598, 0.4883], ["Mo", "2i", 0.3089, 0.0918, 0.015], ["Mo", "2i", 0.4003, 0.9246, 0.6715], ["O", "2i", 0.0291, 0.7859, 0.2139], ["O", "2i", 0.0697, 0.2275, 0.5616], ["O", "2i", 0.0915, 0.5448, 0.9321], ["O", "2i", 0.1249, 0.543, 0.7412], ["O", "2i", 0.1429, 0.9613, 0.9081], ["O", "2i", 0.164, 0.4168, 0.4186], ["O", "2i", 0.191, 0.9176, 0.7151], ["O", "2i", 0.2086, 0.0572, 0.3921], ["O", "2i", 0.24, 0.3051, 0.0436], ["O", "2i", 0.2631, 0.9957, 0.1141], ["O", "2i", 0.3346, 0.8928, 0.5466], ["O", "2i", 0.3951, 0.388, 0.8611], ["O", "2i", 0.4349, 0.8498, 0.2765], ["O", "2i", 0.4505, 0.8272, 0.0001], ["O", "2i", 0.4635, 0.3375, 0.5595], ["O", "2i", 0.4752, 0.2444, 0.3], ["F", "2i", 0.2317, 0.4854, 0.2309]], "relaxed_in": "r²SCAN", "starting_structure": "a calculated one from the Materials Project"}, "ground_state": {"method": "r²SCAN", "program": "our DFT code", "energy_above_hull_meV_per_atom": 8, "magnetic_order": "none"}, "notes_on_the_results": {"notes": ["VASP then ran HSE06 on three of the defect's structures and on the perfect cell, with the atoms held. Those are the states that were stable in r²SCAN or might become so, and the hybrid hasn't tested any other charge. The valence-band top is the perfect cell's highest level, moved by r²SCAN's step from its k-point to the true top, and the gap of 5.1 eV is HSE06's by our DFT code.", "The study in r²SCAN has these doubts. At a charge of −1, but for the move of the conduction-band bottom to HSE06's, electrons are bound hardly more deeply than in the perfect crystal, if at all, and may lie on the host. So that charge isn't counted. Whether a charge more negative than 0 is stable isn't known, since that turns on an energy that this method can't give. The hybrid ran only on its structures, so a level beside a charge of −1 isn't settled here either.", "As the Fermi level rises through the gap, the defect's charge seems to go from +1 to 0, then −1. (+1/0) lies 3.72 eV above the valence-band top and 1.37 eV below the conduction-band bottom. (0/−1) isn't settled, and came out 4.90 eV above the valence-band top and 0.19 eV below the conduction-band bottom.", "Counting from the valence-band top, the study from r²SCAN's energies, in the same gap, has (+1/0) at 3.83 eV; (0/−1) at 4.69 eV. Not all of that study's levels are settled.", "At a charge of +1, it has 3 Mo at 2.36 to 2.90 Å, 3 O at 2.74 to 2.78 Å and 1 La at 3.04 Å, where O had 2 Mo at 1.81 to 2.37 Å, 3 O at 2.55 to 2.89 Å and 1 La at 2.57 Å, and lies 0.8 Å off the site. At a charge of 0, with one unpaired electron and 79% of the atoms' spin on one Mo, it has 3 Mo at 2.35 to 2.94 Å, 2 O at 2.74 to 2.85 Å and 1 La at 2.98 Å, where O had 2 Mo at 1.81 to 2.37 Å, 2 O at 2.55 to 2.89 Å and 1 La at 2.57 Å, and lies 0.8 Å off the site, and one O atom has moved 0.8 Å off its site. At a charge of −1, with two unpaired electrons and 61% of the atoms' spin on one Mo, it has 3 Mo at 2.41 to 2.81 Å, 3 O at 2.74 to 2.89 Å and 1 La at 3.09 Å, where O had 2 Mo at 1.81 to 2.37 Å, 3 O at 2.55 to 2.89 Å and 1 La at 2.57 Å, and lies 0.9 Å off the site.", "At a charge of +1, HSE06 leaves a force of 0.7 eV/Å, net of any in the perfect cell, on an atom, so that state might gain up to some tenths of an eV by relaxing.", "In r²SCAN another spin lay about as low at a charge of −1. The hybrid wasn't run with that spin, so such a charge may be more stable than it seems here."], "on_the_method": {"known_error": "Twenty donors' levels were 0.13 eV from measured ones on average, but the eight deeper than 0.1 eV were 0.3 off and the worst 1.2."}}, "run_times": {"this_property": ["Our DFT code, r²SCAN single point (48 atoms, 18 k-points): 17 s on 16 vCPUs (AMD EPYC).", "Our DFT code, HSE06 single point with band energies (48 atoms, 8 k-points, bands at 5 k-points): 8.1 min on 32 vCPUs (AMD EPYC).", "Our DFT code, r²SCAN single point with band energies (48 atoms, 32 k-points, bands at 4 k-points): 11 s on 16 vCPUs (AMD EPYC).", "Our DFT code, r²SCAN DFPT Γ-point phonons, permittivity and Born charges with their ground state (48 atoms, 18 k-points, further k-points of its own for the field's response): 5.0 min on 16 vCPUs (AMD EPYC).", "pydefect, finite-size charge corrections, 15 runs: 2 to 3 s each on 4 vCPUs, summing to 38 s.", "Its runs, timed or not, include those on the perfect crystal, and the semilocal search for the defect's structures."]}}